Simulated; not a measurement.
{"formula": "FrCe(SO4)2", "space_group": "P-3", "property": "refractive index and optical absorption", "method": {"name": "r²SCAN+U by independent particles, moved to HSE06's gap, without excitons, local fields, phonons or spin–orbit coupling", "program": "dft", "known_error": "We have no test on magnets, and in our tests on 54 other crystals with direct gaps over 1.2 eV, it missed the refractive index measured below the gap by 3% on average."}, "notes": ["Spin–orbit coupling, which is left out, splits a partly filled f shell, and may change the gap and this spectrum markedly.", "The onsets share the error of HSE06's gap. We have no test on such magnets, and in our tests on 44 magnetic insulators of 3d metals HSE06 missed the measured gap by 0.7 eV on average.", "The remaining notes are on the crystal's structure and ground state.", "Nearly all the compounds of Fr from which the hull is built are copies of like elements' compounds, so a missing competing phase is likelier than usual.", "In our tests on UO₂, CeO₂ and CeF₃, the gap in r²SCAN+U was about 1 to 3 eV too narrow (against the measured gaps in Chen and Kaltsoyannis, J. Phys. Chem. C 126, 11426, 2022; Lukens et al., Chemical Science, 2023; and Itoh et al., Journal of Luminescence, 2009).", "r²SCAN+U can choose the wrong magnetic order, or give one to a crystal that really has none."], "caution": "Some of these results are doubtful; see the notes after them.", "structure": {"cell": {"a": 5.449, "c": 9.037}, "sites": [["Fr", "1a", 0, 0, 0], ["Ce", "1b", 0, 0, 0.5], ["S", "2d", "1/3", "2/3", 0.2801], ["O", "2d", "1/3", "2/3", 0.1197], ["O", "6g", 0.1129, 0.3865, 0.3388]], "relaxed_in": "r²SCAN+U (U = 1 eV on Ce)", "starting_structure": "a guess, made by putting other elements into another crystal's structure, with its cell estimated from like compounds, by learned potentials and a fit to DFT's volumes"}, "values": {"refractive_index_at_long_wavelengths": 1.52, "electronic_permittivity": 2.32, "refractive_index_at_589_nm": 1.53, "refractive_index_at_589_nm_by_polarisation": {"across c": 1.53, "along c": 1.54}, "birefringence_at_long_wavelengths": 0.014, "birefringence_at_589_nm": 0.015, "abbe_number": 84, "onset_of_direct_absorption_at_1_per_μm_eV": 6.61, "onset_above_band_gap_eV": 1.69, "onset_of_direct_absorption_at_10_per_μm_eV": 8.26, "direct_absorption_at_589_nm_per_μm": 0, "efficiency_of_an_ideal_solar_cell_0.5_μm_thick_by_direct_absorption_percent": 0.0}, "ground_state": {"method": "r²SCAN+U", "program": "dft", "energy_above_hull_meV_per_atom": 0, "magnetic_order": "ferromagnetic", "kind_of_order_is_decided_in_this_method": false}, "notes_on_the_results": {"notes": ["Every transition is moved up by 2.71 eV, which makes the least direct gap 4.92 eV, as in HSE06. That is also its band gap.", "The transition across r²SCAN+U's least direct gap, at L, is forbidden or nearly so: its Kane energy 2|p|²/m is under 0.01 eV. No transition at that point up to 3.0 eV higher has a mean Kane energy of 1 eV.", "Direct absorption that is under 1 per μm, but can still matter in a thick piece, begins at the least direct gap of 4.92 eV.", "Up to 12 eV, the mean ε₂, smoothed by 0.1 eV, has peaks of 0.43 at 8.3 eV and 1.2 at 9.8 eV.", "The shift exceeds the gap that it corrects, so the strength of the absorption near the edge is uncertain. Where that absorption is strong, the index is uncertain too, even at long wavelengths. In a magnet one shift for all transitions is crude, and those within an ion's own shell, which colour many such crystals, are missing. r²SCAN+U misplaces the f levels of Ce, so the transitions from or to them are unreliable.", "The remaining notes are on the crystal's structure and ground state.", "The magnetic order is undecided, since the lowest states are too close to rank with confidence."]}, "run_times": {"this_property": ["HSE06 single point with band energies (12 atoms, 36 k-points, bands at 3 k-points, spin-polarised): 2.3 min on 16 vCPUs (AMD EPYC).", "r²SCAN+U single point with independent-particle optics, 2 runs (12 atoms, 192 k-points, spin-polarised): 44 s (1 k-point for the optics, 32 empty bands) and 4.7 min (58 empty bands, k·p interpolation between the k-points) on 16 vCPUs.", "Together these used 2.0 vCPU-hours."]}}